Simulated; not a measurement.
{"formula": "AlN", "space_group": "P4_2/mnm", "property": "point defect", "of": {"defect": "O on N's site"}, "method": {"name": "HSE06 supercell at one k-point, with the atoms held where r²SCAN left them after a search in PBEsol, and corrected for its size", "program": "VASP 6.6.1, with our DFT code for the band gap and the permittivities, and pydefect 0.10.1 for the correction"}, "notes": ["Charges from +1 to −1 were calculated, in a supercell of 64 atoms whose images lie 9.7 Å apart. There, at one mean-value k-point, away from Γ, VASP relaxed twelve defect structures with PBEsol, and then, with r²SCAN, the best at each charge that the defect held. A relaxation stops, often at its first step in the second functional, once it is predicted to gain under 4 meV more in the first or 8 meV in the second, and that gain is counted. One that runs out of steps may have up to 50 meV left. The size correction (after Kumagai and Oba) uses a static permittivity of 6.9 to 8.3 by axis.", "Only the nearest neighbours are listed, so longer bonds may be left out.", "The remaining notes are on the crystal's structure and ground state.", "The gap in r²SCAN is typically 20 to 30% too narrow, by our tests."], "caution": "Some of these results are doubtful; see the notes after them.", "values": {"host_band_gap_eV": 5.2, "stable_charges": null, "transition_levels": [{"charges": "+1/-1", "above_valence_band_eV": null, "below_conduction_band_eV": null}]}, "structure": {"cell": {"a": 5.286, "c": 3.1}, "sites": [["Al", "4f", 0.1768, 0.1768, 0], ["N", "4g", 0.1848, 0.8152, 0]], "relaxed_in": "r²SCAN", "starting_structure": "a calculated one from the Open Quantum Materials Database"}, "ground_state": {"method": "r²SCAN", "program": "our DFT code", "energy_above_hull_meV_per_atom": 33, "magnetic_order": "none"}, "notes_on_the_results": {"notes": ["VASP then ran HSE06 on two of the defect's structures and on the perfect cell, with the atoms held. Those are the states that were stable in r²SCAN or might become so, and the hybrid hasn't tested any other charge. The valence-band top is the perfect cell's highest level, moved by r²SCAN's step from its k-point to the true top, and the gap of 5.2 eV is HSE06's by our DFT code.", "As the Fermi level rises through the gap, the defect's charge seems to go from +1 to −1. (+1/−1) isn't settled: at a charge of 0, the search for a trapped electron found only one that has at most a quarter of its orbital on any one atom, and whose depth this method can't give. Such a carrier can still be a small polaron that one atom shares with its neighbours. By r²SCAN or r²SCAN+rVV10, with the self-interaction taken out, most that we examined had over two thirds of their orbital on seven atoms. Whatever that state's energy, the charges +1 and −1 cross 4.70 eV above the valence-band top and 0.50 eV below the conduction-band bottom, so the donor level is at least that deep. The charge of −1 may not be stable at all, since the state at a charge of 0 may lie lower.", "Counting from the valence-band top, the study from r²SCAN's energies, in the same gap, has (+1/−1) unsettled at 4.81 eV.", "At a charge of +1, it has 4 Al at 1.91 to 2.00 Å, where N had 4 Al at 1.86 to 1.91 Å. At a charge of −1, it has 4 Al at 1.83 to 2.17 Å, where N had 4 Al at 1.86 to 1.91 Å (of which 1 Al is now 2.96 Å away), and lies 1.1 Å off the site.", "HSE06 often makes so wide a gap too narrow, by a few tenths of an eV or, in the widest, by over 2 eV, so levels may lie further from one edge or both than is given, and one just inside the true gap may be missed.", "The remaining notes are on the crystal's structure and ground state.", "The crystal lies 33 meV per atom above another structure of this formula, a measured one (COD 9008860) in space group P6_3mc."], "on_the_method": {"known_error": "Twenty donors' levels were 0.13 eV from measured ones on average, but the eight deeper than 0.1 eV were 0.3 off and the worst 1.2."}}, "run_times": {"this_property": ["Our DFT code, r²SCAN single point (8 atoms, 90 k-points): 4 s on 4 vCPUs (AMD EPYC).", "Our DFT code, HSE06 single point with band energies (8 atoms, 54 k-points, bands at 1 k-point): 7 s on 16 vCPUs (AMD EPYC).", "Our DFT code, r²SCAN single point with band energies (8 atoms, 250 k-points, bands at 4 k-points): 5 s on 4 vCPUs (AMD EPYC).", "Our DFT code, r²SCAN DFPT Γ-point phonons, permittivity and Born charges with their ground state (8 atoms, 90 k-points, further k-points of its own for the field's response): 16 s on 4 vCPUs (AMD EPYC).", "pydefect, finite-size charge corrections, 17 runs: 1 to 3 s each on 4 vCPUs (AMD EPYC), summing to 39 s.", "Its runs, timed or not, include those on the perfect crystal, and the semilocal search for the defect's structures."]}}